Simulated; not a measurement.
{"material": "amorphous SiO₂/largely crystalline HfO₂ with an oxide layer of 50% W and 50% Yb, at 10.9×10¹⁴ cations/cm²", "family": "thinner and thicker dipole layers between amorphous silica and largely crystalline hafnia", "design": {"dopant": "Yb", "codopant": "W", "share": 50, "cations": 12}, "added_cations_1e14_per_cm2": {"W": 5.44, "Yb": 5.44}, "method": "Learned potentials made this structure. NEP89 quenched the two films, and PET-MAD relaxed them, and then, with every mass set to 25 u, melted the middle of the stack at 5000 K, held it at 3200 K for 4.5 ps, cooled it to 1400 K in 9 ps and then to 100 K, and relaxed it. r²SCAN in VASP at 420 eV (PAW, Γ point, dipole correction) then relaxed it for up to 12 steps, towards 0.12 eV/Å. Atoms tagged 0 stayed where the potentials put them, and those tagged 2 moved as one body. A threshold shift is the vacuum step of a blank, which is the same stack with a layer of HfO₂, less this stack's. The learned potential is poor for open 4f shells, so it melted Lu in place of Yb, and only the DFT relaxation tells the two apart. There Yb is trivalent, with its 4f electrons held in the core, so their levels are left out of the gap. Our DFT code has no PAW file of Eu, Gd or Yb with 4f in the core, so VASP calculated these cells. The undoped ones are our DFT code's. The blank's layer has as many cations as this one. What HSE06 adds to the blank is taken from a blank with eight. No cell was tested for whether bonds still join the silica to the hafnia.", "check_against_measurements": "At this dose the method failed its check. With La, Al and Y, mean shifts from the blank were 0.37 V off, where predicting no shift gives 0.29, though the three came out in the measured order. From the stack with no layer, which wasn't the check's zero, they were 0.20 V off. The measured values were interpolated or scaled from other doses, and the other elements and quantities are unchecked at this one. No measured shift was compared for W. No measured shift was compared for Yb.", "limits": "There is no silicon channel, gate metal or fixed charge, and the layer was put at the interface by hand. The potentials have no explicit long-range electrostatics. PET-MAD's energies favour large dipoles more than r²SCAN's do, so it probably exaggerates differences between layers. The slab's free faces can set its gap. The melt's height is fixed by an assumed volume for each oxide, which the added thickness mostly repeats.", "note": "This is one small glass. Its step scatters from glass to glass by 0.6 to 1.2 V, depending on the layer, so only the mean of many is a prediction. A state's shares are of its weight inside VASP's PAW spheres, and another division would give other shares.", "zero_of_the_shifts": "The blank only adds HfO₂ to HfO₂, which should shift nothing, yet its vacuum step lies 0.41 ± 0.05 V from that of the stack with no layer, for an unknown cause. So the zero of these shifts is unsure by about that much, and those from the blank were mostly more negative than the measured ones. This layer's mean shift is negative from the blank and positive from the stack with no layer, so the calculation doesn't show which way it moves a threshold.", "threshold_shift_of_all_cells_V": {"mean": -0.281, "standard_error": 0.092, "cells": 128, "mean_from_the_stack_with_no_layer": 0.129}, "r2SCAN": {"vacuum_step_hafnia_less_silica_eV": -1.004, "slab_gap_eV": 2.637, "highest_filled_state_shares": {"O": 0.93, "Si": 0.0, "Hf": 0.07, "Yb": 0.0, "W": 0.0}, "lowest_empty_state_shares": {"O": 0.22, "Si": 0.01, "Hf": 0.0, "Yb": 0.02, "W": 0.75}, "threshold_shift_V": -0.282, "largest_force_left_eV_per_angstrom": 0.422, "dopants": {"W": {"effective_coordination_number": 4.63, "oxygen_bond_angstrom": 1.849, "share_of_its_oxygens_on_Si": 0.18, "share_of_its_oxygens_on_Hf": 0.46}, "Yb": {"effective_coordination_number": 5.32, "oxygen_bond_angstrom": 2.21, "share_of_its_oxygens_on_Si": 0.31, "share_of_its_oxygens_on_Hf": 0.38}}, "Si_O_Si_bridges": 41, "oxygens_on_one_Si": 14, "O_O_bonds": 0}, "structure_from_the_learned_potentials": {"cell_angstrom": [10.5, 10.5, 31.0], "elements": "O O Si Si Si Si O Si O O O Si O O O O O O O O Si Si Si Si O O O O O O O Si O O O O O O Si O Si O O O Si Si Si Si O O Si Si Si O O O Si O O O O O O Si Si Si O O O O O O Hf O O O Hf O Hf O O Hf Hf O Hf O O O O Hf O Hf Hf O O O O O O O O O O O O O O O O Hf O O Hf Hf O Hf O O O O Hf Hf Hf O Hf Hf Hf Hf O O O O O O Hf O O O O Hf Hf O O Hf O Yb O W Yb O W W O O O O O O O O Yb O Yb Yb O O W O O O W O O O O W O O O O O O Yb", "tags": "010000111110011101010010010000100010011011011011111011111011000100110000112111222221222122211122112221212111111212222112121212211211222112112121111111111111111111111111111111111111111", "positions_angstrom": [[1.488, 1.186, 6.806], [3.271, 1.157, 9.976], [5.208, 3.607, 6.15], [2.001, 6.512, 8.371], [0.108, 1.765, 7.501], [2.524, 10.424, 6.58], [8.337, 6.756, 13.919], [5.543, 2.33, 12.725], [2.969, 0.882, 12.622], [7.726, 9.386, 15.584], [4.918, 3.468, 11.819], [10.142, 4.735, 7.801], [2.964, 9.984, 8.099], [9.661, 10.368, 10.071], [4.801, 9.647, 10.105], [7.036, 3.006, 15.844], [0.076, 7.246, 5.007], [2.08, 8.019, 15.588], [6.92, 10.474, 6.019], [5.558, 0.891, 12.024], [5.449, 0.636, 6.353], [6.545, 5.991, 6.292], [4.312, 4.945, 11.531], [3.738, 6.014, 6.015], [5.057, 3.62, 7.767], [6.851, 4.098, 9.894], [7.717, 6.801, 5.536], [5.443, 2.107, 5.674], [2.614, 6.814, 5.183], [1.752, 9.341, 5.649], [2.209, 7.208, 9.813], [5.653, 4.68, 8.83], [9.348, 0.839, 6.992], [1.266, 7.563, 7.375], [8.683, 7.889, 10.295], [9.539, 5.99, 6.98], [3.376, 6.123, 7.6], [1.864, 9.611, 10.951], [8.429, 3.975, 10.352], [9.103, 8.836, 6.122], [2.262, 0.669, 11.189], [0.341, 1.887, 9.054], [10.342, 3.314, 7.02], [7.018, 2.706, 13.229], [4.823, 7.516, 12.769], [9.23, 7.217, 5.936], [9.404, 6.536, 15.077], [5.838, 9.969, 11.325], [4.458, 5.078, 9.887], [9.166, 4.433, 9.014], [10.071, 1.383, 10.364], [4.172, 0.146, 8.978], [2.022, 8.016, 11.206], [9.132, 4.803, 11.599], [9.174, 3.587, 14.436], [4.468, 7.292, 14.327], [7.962, 2.599, 14.527], [7.96, 9.428, 8.216], [0.826, 1.498, 11.424], [7.277, 10.092, 10.687], [6.523, 4.466, 5.724], [3.907, 4.44, 5.588], [3.986, 0.092, 5.833], [8.401, 9.361, 9.786], [1.427, 7.761, 5.758], [8.323, 10.082, 6.79], [0.419, 10.311, 15.294], [0.888, 7.347, 12.148], [5.176, 6.732, 5.825], [1.083, 5.178, 8.411], [6.45, 5.825, 7.943], [5.37, 0.556, 7.972], [5.644, 4.531, 20.484], [8.408, 8.138, 18.653], [7.495, 4.069, 24.171], [9.321, 7.815, 21.277], [7.24, 9.605, 17.566], [0.299, 2.7, 20.1], [7.496, 7.85, 25.55], [0.501, 6.604, 23.968], [3.996, 4.075, 24.18], [5.746, 5.186, 24.454], [3.994, 7.853, 25.556], [1.858, 5.152, 18.275], [5.746, 10.442, 24.462], [0.496, 4.074, 24.18], [9.246, 1.304, 25.942], [4.305, 3.174, 21.064], [2.245, 1.309, 25.95], [3.996, 2.605, 25.574], [5.746, 1.306, 25.94], [9.173, 3.963, 20.652], [7.598, 6.804, 21.862], [9.33, 2.626, 22.115], [2.246, 9.002, 25.987], [2.246, 3.754, 25.993], [2.202, 0.158, 22.363], [2.384, 4.739, 15.66], [9.242, 3.75, 25.992], [0.499, 9.328, 24.17], [3.988, 1.356, 23.987], [5.981, 5.467, 22.171], [2.244, 6.559, 25.933], [2.072, 5.306, 22.21], [7.494, 1.352, 23.985], [9.268, 0.112, 22.401], [0.323, 5.19, 20.346], [7.554, 5.791, 20.046], [6.418, 4.63, 18.082], [2.695, 6.92, 19.167], [5.683, 0.363, 22.15], [3.984, 6.604, 23.97], [7.741, 1.346, 21.761], [0.498, 7.852, 25.555], [5.748, 8.997, 25.982], [2.246, 10.447, 24.468], [7.496, 9.324, 24.164], [3.781, 5.399, 19.955], [5.37, 10.241, 17.075], [3.994, 9.329, 24.17], [0.484, 6.508, 21.861], [0.496, 2.604, 25.574], [3.721, 1.466, 21.938], [9.247, 6.554, 25.922], [0.442, 1.222, 21.779], [9.246, 5.185, 24.454], [2.245, 5.192, 24.459], [10.195, 8.748, 19.623], [7.148, 3.189, 20.908], [5.749, 3.751, 25.993], [3.687, 7.559, 17.73], [1.318, 7.782, 20.537], [5.744, 6.557, 25.92], [0.498, 1.356, 23.987], [7.496, 2.602, 25.57], [2.028, 2.6, 21.906], [6.304, 8.348, 21.824], [9.244, 8.995, 25.98], [0.478, 2.934, 17.065], [7.574, 6.421, 17.933], [9.247, 10.441, 24.463], [0.206, 5.769, 14.299], [7.494, 6.598, 23.966], [2.181, 4.023, 20.499], [3.992, 8.157, 20.421], [4.425, 8.531, 16.116], [7.9, 1.157, 17.438], [9.222, 9.83, 14.684], [2.295, 6.443, 13.986], [8.355, 0.796, 20.001], [3.006, 1.493, 14.441], [2.037, 3.734, 17.121], [5.69, 2.2, 18.485], [5.317, 6.134, 12.089], [8.867, 2.406, 10.735], [6.372, 7.714, 17.108], [3.319, 7.85, 12.191], [3.299, 10.356, 15.017], [8.602, 1.088, 14.546], [4.016, 0.36, 20.216], [0.174, 3.883, 13.185], [0.429, 0.03, 20.088], [3.888, 1.008, 18.075], [9.895, 1.391, 18.584], [4.633, 2.285, 14.096], [10.02, 9.877, 17.678], [5.198, 9.378, 20.788], [2.891, 5.08, 12.326], [8.841, 5.942, 16.492], [9.223, 9.261, 13.054], [1.049, 9.038, 16.694], [3.1, 2.197, 16.278], [2.818, 2.862, 18.698], [1.461, 2.39, 14.133], [5.774, 8.774, 12.426], [7.112, 2.87, 17.694], [2.294, 10.067, 17.437], [6.247, 9.544, 19.422], [9.982, 8.074, 15.487], [0.857, 7.796, 18.088], [8.635, 3.364, 18.624], [9.161, 5.394, 22.296], [9.266, 6.987, 12.048]]}, "structure_after_r2SCAN": {"cell_angstrom": [10.5, 10.5, 31.0], "elements": "O O Si Si Si Si O Si O O O Si O O O O O O O O Si Si Si Si O O O O O O O Si O O O O O O Si O Si O O O Si Si Si Si O O Si Si Si O O O Si O O O O O O Si Si Si O O O O O O Hf O O O Hf O Hf O O Hf Hf O Hf O O O O Hf O Hf Hf O O O O O O O O O O O O O O O O Hf O O Hf Hf O Hf O O O O Hf Hf Hf O Hf Hf Hf Hf O O O O O O Hf O O O O Hf Hf O O Hf O Yb O W Yb O W W O O O O O O O O Yb O Yb Yb O O W O O O W O O O O W O O O O O O Yb", "tags": "010000111110011101010010010000100010011011011011111011111011000100110000112111222221222122211122112221212111111212222112121212211211222112112121111111111111111111111111111111111111111", "positions_angstrom": [[1.488, 1.186, 6.806], [3.276, 1.179, 9.951], [5.208, 3.607, 6.15], [2.001, 6.512, 8.371], [0.108, 1.765, 7.501], [2.524, 10.424, 6.58], [8.096, 6.571, 13.795], [5.549, 2.338, 12.52], [3.049, 0.621, 12.538], [7.429, 9.358, 15.518], [4.674, 3.404, 11.741], [10.142, 4.735, 7.801], [2.964, 9.984, 8.099], [9.633, 10.331, 10.096], [4.766, 9.615, 10.085], [7.071, 3.029, 15.498], [0.076, 7.246, 5.007], [1.854, 8.088, 15.412], [6.92, 10.474, 6.019], [5.679, 0.914, 11.8], [5.449, 0.636, 6.353], [6.545, 5.991, 6.292], [4.153, 4.917, 11.453], [3.738, 6.014, 6.015], [5.057, 3.62, 7.767], [6.828, 4.093, 9.913], [7.717, 6.801, 5.536], [5.443, 2.107, 5.674], [2.614, 6.814, 5.183], [1.752, 9.341, 5.649], [2.224, 7.184, 9.804], [5.653, 4.68, 8.83], [9.348, 0.839, 6.992], [1.266, 7.563, 7.375], [8.89, 7.758, 10.12], [9.539, 5.99, 6.98], [3.376, 6.123, 7.6], [1.801, 9.61, 10.803], [8.426, 3.931, 10.329], [9.103, 8.836, 6.122], [2.26, 0.628, 11.125], [0.344, 1.844, 9.055], [10.342, 3.314, 7.02], [6.991, 2.942, 12.902], [4.7, 7.483, 12.735], [9.23, 7.217, 5.936], [9.223, 6.444, 14.911], [5.824, 9.89, 11.292], [4.41, 5.071, 9.831], [9.125, 4.392, 8.967], [10.061, 1.34, 10.358], [4.172, 0.146, 8.978], [1.947, 8.041, 11.14], [9.196, 4.739, 11.533], [9.337, 3.299, 14.118], [4.296, 7.208, 14.269], [7.947, 2.589, 14.16], [7.96, 9.428, 8.216], [0.846, 1.478, 11.404], [7.281, 9.75, 10.719], [6.523, 4.466, 5.724], [3.907, 4.44, 5.588], [3.986, 0.092, 5.833], [8.458, 9.241, 9.756], [1.427, 7.761, 5.758], [8.323, 10.082, 6.79], [0.016, 10.329, 15.141], [0.8, 7.4, 12.073], [5.176, 6.732, 5.825], [1.083, 5.178, 8.411], [6.45, 5.825, 7.943], [5.37, 0.556, 7.972], [5.455, 4.258, 20.082], [8.249, 7.871, 18.534], [7.314, 3.799, 23.763], [9.113, 7.563, 21.065], [7.228, 9.563, 17.662], [0.12, 2.513, 19.775], [7.314, 7.58, 25.142], [0.319, 6.333, 23.561], [3.814, 3.804, 23.773], [5.565, 4.915, 24.046], [3.812, 7.582, 25.148], [1.712, 5.131, 17.81], [5.564, 10.171, 24.055], [0.314, 3.803, 23.772], [9.064, 1.034, 25.535], [4.128, 2.925, 20.684], [2.063, 1.038, 25.542], [3.814, 2.334, 25.166], [5.564, 1.036, 25.533], [8.964, 3.759, 20.292], [7.389, 6.544, 21.517], [9.065, 2.302, 21.652], [2.064, 8.731, 25.579], [2.064, 3.483, 25.586], [2.03, -0.07, 21.958], [2.093, 4.598, 15.195], [9.06, 3.479, 25.584], [0.317, 9.057, 23.763], [3.806, 1.085, 23.579], [5.803, 5.149, 21.789], [2.063, 6.288, 25.526], [1.889, 5.083, 21.837], [7.313, 1.081, 23.577], [9.082, -0.15, 21.954], [0.155, 4.976, 19.959], [7.438, 5.481, 19.756], [6.292, 4.506, 17.785], [2.475, 6.79, 18.929], [5.515, 0.089, 21.79], [3.802, 6.333, 23.562], [7.512, 1.0, 21.326], [0.316, 7.581, 25.147], [5.566, 8.727, 25.574], [2.064, 10.177, 24.06], [7.314, 9.054, 23.756], [3.607, 5.207, 19.575], [5.339, 10.143, 17.067], [3.812, 9.058, 23.763], [0.264, 6.259, 21.498], [0.314, 2.334, 25.167], [3.556, 1.211, 21.551], [9.065, 6.284, 25.514], [0.275, 1.056, 21.423], [9.064, 4.914, 24.046], [2.064, 4.921, 24.051], [9.919, 8.614, 19.453], [6.942, 2.83, 20.456], [5.567, 3.48, 25.585], [3.443, 7.723, 17.644], [1.061, 7.605, 20.264], [5.562, 6.286, 25.513], [0.316, 1.086, 23.58], [7.314, 2.332, 25.163], [1.881, 2.37, 21.539], [6.08, 8.052, 21.596], [9.063, 8.724, 25.572], [0.362, 2.761, 16.731], [7.47, 6.24, 17.685], [9.066, 10.171, 24.056], [0.039, 5.818, 14.069], [7.312, 6.327, 23.559], [2.005, 3.816, 20.179], [3.615, 7.859, 20.425], [4.562, 8.4, 16.069], [7.817, 1.091, 17.111], [8.846, 9.763, 14.508], [2.116, 6.543, 13.847], [7.826, 0.114, 19.487], [3.119, 1.351, 14.308], [1.894, 3.643, 16.762], [5.477, 2.133, 18.03], [5.156, 6.098, 12.038], [8.838, 2.351, 10.674], [6.301, 7.506, 16.874], [3.207, 7.863, 12.162], [3.376, 10.285, 15.115], [8.216, 0.981, 14.112], [3.917, 0.092, 19.847], [0.433, 3.877, 13.088], [0.155, -0.07, 19.749], [3.712, 0.859, 17.764], [9.866, 1.281, 18.131], [4.778, 2.089, 13.953], [9.568, 9.698, 17.48], [4.93, 9.016, 20.528], [2.688, 5.058, 12.182], [8.797, 5.747, 16.314], [8.93, 9.045, 12.915], [0.73, 9.015, 16.48], [3.178, 2.261, 16.049], [2.592, 2.763, 18.387], [1.58, 2.215, 13.959], [5.63, 8.781, 12.476], [6.984, 2.755, 17.327], [1.727, 10.307, 17.253], [5.831, 8.772, 19.07], [9.709, 8.014, 15.319], [0.638, 7.781, 17.878], [8.53, 3.195, 18.303], [8.981, 5.108, 21.93], [9.194, 6.898, 12.01]]}, "run_times": ["melt and quench of 2 cells with the learned potential PET-MAD, 64 runs (183 atoms): 2,363 to 5,221 s each on 4 vCPUs (AMD EPYC, Intel Xeon).", "r²SCAN relaxation in VASP, 128 runs (183 atoms): 1,918 to 6,652 s each on 16 vCPUs (AMD EPYC, Intel Xeon).", "HSE06 single point in VASP, 4 runs (183 atoms): 1,917 to 3,871 s each on 16 vCPUs (AMD EPYC)."]}